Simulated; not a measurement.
{"formula": "Cs2CaYbBi2", "space_group": "P-4m2", "property": "spin–orbit splittings at the band edges", "method": {"name": "r²SCAN with spin–orbit coupling", "program": "dft", "known_error": "In our tests on 11 semiconductors with no atom heavier than tellurium, r²SCAN's split-off energies were typically 5% under the measured ones (in Carrier and Wei, arXiv:cond-mat/0403409), while its gaps are usually too narrow, and its spin splittings have had only one test against measurement (Sakano et al., arXiv:1205.3005)."}, "notes": ["The bands, and so the gap, were made self-consistent with spin–orbit coupling, with no atom moved.", "The remaining notes are on the crystal's structure and ground state.", "r²SCAN binds trivalent Yb too weakly, by about 0.6 eV for each Yb atom beyond its usual error, and divalent YbCl₂ by 0.4, in our tests against measurement.", "r²SCAN puts ytterbium's filled 4f states too high, so the real gap may be much wider than r²SCAN's.", "With spin–orbit coupling a gap in r²SCAN+rVV10 is usually too narrow, so it needn't be nearer the real one than the gap without."], "structure": {"cell": {"a": 5.446, "c": 8.91}, "sites": [["Cs", "2g", 0, 0.5, 0.365], ["Ca", "1a", 0, 0, 0], ["Yb", "1b", 0.5, 0.5, 0], ["Bi", "2g", 0, 0.5, 0.809]], "relaxed_in": "r²SCAN+rVV10", "starting_structure": "a calculated one from the Open Quantum Materials Database"}, "values": {"r²SCAN_gap_without_the_coupling_eV": 0.17, "r²SCAN_gap_with_the_coupling_eV": 0.0}, "ground_state": {"method": "r²SCAN+rVV10", "program": "dft", "energy_above_hull_meV_per_atom": 1, "magnetic_order": "none"}, "notes_on_the_results": {"notes": ["With the coupling any gap is under 0.05 eV in this functional, so there are no band edges to tell of.", "The remaining notes are on the crystal's structure and ground state.", "Spin–orbit coupling takes the ground state's density of states at the Fermi level from 0.00 to 2.29 per eV per atom."]}, "run_times": {"this_property": ["r²SCAN single point, 2 runs (6 atoms): 16 s (36 k-points) and 22 s (150 k-points) on 4 vCPUs (Intel Xeon).", "r²SCAN single point with band energies, 2 runs (6 atoms, 96 k-points): 20 s (bands at 10 k-points) and 39 s (bands at 67 k-points) on 4 vCPUs (Intel Xeon).", "r²SCAN+SOC single point with band energies (6 atoms, 75 k-points, with a search for the band edges over many further k-points): 46 s on 16 vCPUs (Intel Xeon).", "Together these used 19 vCPU-minutes."]}}